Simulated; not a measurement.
{"formula": "Ba8Pd2Cu", "space_group": "C2/m", "property": "orbital make-up of the electronic states", "method": {"name": "r²SCAN+rVV10, with Löwdin's projections of the states", "program": "our DFT code", "known_error": "In our tests on 61 crystals, our DFT code and VASP agreed within 0.05 eV on a centre and 1 point on a share nine times in ten, but another choice of orbitals often changes a share by 10 to 60% of itself, and typically moves a centre by 0.1 eV, or by 0.3 for an early metal's d and 0.7 for a metal's p."}, "notes": ["Our DFT code projects the states on free atoms' orbitals, made orthogonal by Löwdin's method, and our own script averages over energy, so counts and shares are approximate.", "A shell's centre is the mean energy of the middle 80% of its filled states, over all its element's atoms, and its marks are the means around their 10% and 90% points. Its count includes its share of the bonds, so a formally empty shell has one too.", "Energies are from the Fermi level, and states are counted down to −12 eV, or −17 for Ba 5p. A shell may have gaps between its marks, so its centre is a mean and needn't be a level. Weight in a distant band can pull a mark far out, and the centre too.", "Densities of states are of both spins, and are converged to about 5%, except beside narrow peaks and in dips. Those at the Fermi level are averaged over about 0.1 eV, so beside a steep edge they take in its tail.", "The rest of the states lies in shells that aren't named, such as most elements' outer s, or in no orbital, as between the atoms. Most metals' empty p shells aren't projected on, so their neighbours' counts and shares take in part of that weight.", "The empty d shell of Ba is projected on for the shares, and not for the counts.", "The d shell of Ba is wide enough to take in part of the neighbours' states, so its weight at the Fermi level can be too high.", "These states are calculated without spin–orbit coupling, which would split Ba 5p.", "The remaining notes are on the crystal's structure and ground state.", "r²SCAN+rVV10 can give a metal moments that are too large, or that the real one lacks, and can choose the wrong order."], "structure": {"cell": {"a": 14.893, "b": 8.39, "c": 8.51, "beta": 93.52}, "sites": [["Ba", "4i", 0.2095, 0, 0.8861], ["Ba", "4i", 0.2774, 0, 0.4042], ["Ba", "8j", 0.0292, 0.2472, 0.2659], ["Pd", "4i", 0.0922, 0, 0.5516], ["Cu", "2a", 0, 0, 0]], "relaxed_in": "r²SCAN+rVV10", "starting_structure": "a calculated one from the Alexandria database"}, "values": {"filled_shells": {"Ba 5p": {"electrons_per_atom": 6.0, "centre_eV": -14.45, "lower_mark_eV": -14.7, "upper_mark_eV": -14.2}, "Pd 4d": {"electrons_per_atom": 9.7, "centre_eV": -2.78, "lower_mark_eV": -3.4, "upper_mark_eV": -2.3}, "Cu 3d": {"electrons_per_atom": 9.9, "centre_eV": -3.17, "lower_mark_eV": -3.3, "upper_mark_eV": -3.1}}, "states_at_the_fermi_level_per_eV_per_atom": 0.61, "mean_states_per_eV_per_atom_in_ranges_from_the_fermi_level": {"−1.5 to 0 eV": 0.7, "−0.3 to 0 eV": 0.62, "0 to 0.3 eV": 0.91, "0 to 1.5 eV": 1.39}, "shares_at_the_fermi_level_percent": {"Ba 5d": 73, "Pd 4d": 2, "the rest": 24}, "states_at_the_fermi_level_per_eV_per_atom_of_its_element": {"Ba 5d": 0.61, "Pd 4d": 0.068, "Cu 3d": 0.021}}, "ground_state": {"method": "r²SCAN+rVV10", "program": "our DFT code", "energy_above_hull_meV_per_atom": 78, "magnetic_order": "ferromagnetic"}, "notes_on_the_results": {"notes": ["Within 1.5 eV of the Fermi level the density of states, per eV and atom and averaged over about 0.1 eV, is highest (1.70) at +0.90 eV. Within 1.5 eV of the Fermi level it is lowest (0.41) at the lower end of that range."]}, "run_times": {"this_property": ["Our DFT code, r²SCAN+rVV10 single point with density of states, 2 runs (11 atoms, 5×5×5 k-mesh, 648-point k-mesh for the density of states, spin-polarised): 6.6 to 12 min each on 16 vCPUs (AMD EPYC).", "Of these, the runs added for the analysis of the shells (methods run: r²SCAN+rVV10) used 3.1 vCPU-hours.", "Of these, the runs added for the analysis of the Fermi level (methods run: r²SCAN+rVV10) used 1.8 vCPU-hours.", "A calculation may also rest on runs that weren't added for it."]}}